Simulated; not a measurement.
{"formula": "Zr7Co2Rh2", "space_group": "Imm2", "property": "orbital make-up of the electronic states", "method": {"name": "r²SCAN, with Löwdin's projections of the states", "program": "our DFT code", "known_error": "In our tests on 61 crystals, our DFT code and VASP agreed within 0.05 eV on a centre and 1 point on a share nine times in ten, but another choice of orbitals often changes a share by 10 to 60% of itself, and typically moves a centre by 0.1 eV, or by 0.3 for an early metal's d and 0.7 for a metal's p."}, "notes": ["Our DFT code projects the states on free atoms' orbitals, made orthogonal by Löwdin's method, and our own script averages over energy, so counts and shares are approximate.", "A shell's centre is the mean energy of the middle 80% of its filled states, over all its element's atoms, and its marks are the means around their 10% and 90% points. Its count includes its share of the bonds, so a formally empty shell has one too.", "Energies are from the Fermi level, and states are counted down to −12 eV, or −17 for Zr 4d. A shell may have gaps between its marks, so its centre is a mean and needn't be a level. Weight in a distant band can pull a mark far out, and the centre too.", "Densities of states are of both spins, and are converged to about 5%, except beside narrow peaks and in dips. Those at the Fermi level are averaged over about 0.1 eV, so beside a steep edge they take in its tail.", "The rest of the states lies in shells that aren't named, such as most elements' outer s, or in no orbital, as between the atoms. Most metals' empty p shells aren't projected on, so their neighbours' counts and shares take in part of that weight.", "The remaining notes are on the crystal's structure and ground state.", "r²SCAN puts the magnetic metals Cr, Fe and Co too low in energy beside many of their compounds, so one that has been made can seem unstable, most of all where that element is among its competing phases.", "r²SCAN can give a metal moments that are too large, or that the real one lacks, and can choose the wrong order."], "caution": "The crystal's structure or ground state is in some doubt; see the notes after the results.", "structure": {"cell": {"a": 3.204, "b": 14.227, "c": 9.18}, "sites": [["Zr", "2a", 0, 0, 0], ["Zr", "4d", 0, 0.1181, 0.4624], ["Zr", "4d", 0, 0.3286, 0.6585], ["Zr", "4d", 0, 0.3491, 0.2878], ["Co", "4d", 0, 0.241, 0.9708], ["Rh", "2a", 0, 0, 0.7046], ["Rh", "2b", 0, 0.5, 0.7759]], "relaxed_in": "r²SCAN", "starting_structure": "a calculated one from the Alexandria database"}, "values": {"filled_shells": {"Zr 4d": {"electrons_per_atom": 3.1, "centre_eV": -2.02, "lower_mark_eV": -3.8, "upper_mark_eV": -0.3}, "Co 3d": {"electrons_per_atom": 7.9, "centre_eV": -2.16, "lower_mark_eV": -3.1, "upper_mark_eV": -1.1}, "Rh 4d": {"electrons_per_atom": 8.3, "centre_eV": -3.07, "lower_mark_eV": -4.0, "upper_mark_eV": -1.7}}, "states_at_the_fermi_level_per_eV_per_atom": 0.81, "mean_states_per_eV_per_atom_in_ranges_from_the_fermi_level": {"−1.5 to 0 eV": 0.84, "−0.3 to 0 eV": 1.03, "0 to 0.3 eV": 0.91, "0 to 1.5 eV": 1.06}, "shares_at_the_fermi_level_percent": {"Zr 4d": 68, "Co 3d": 11, "Rh 4d": 7, "the rest": 13}, "states_at_the_fermi_level_per_eV_per_atom_of_its_element": {"Zr 4d": 0.87, "Co 3d": 0.5, "Rh 4d": 0.32}}, "ground_state": {"method": "r²SCAN", "program": "our DFT code", "energy_above_hull_meV_per_atom": 113, "magnetic_order": "antiferromagnetic", "kind_of_order_is_decided_in_this_method": false}, "notes_on_the_results": {"notes": ["Within 1.5 eV of the Fermi level the density of states, per eV and atom and averaged over about 0.1 eV, is highest (1.21) at the upper end of that range. Within 1.5 eV of the Fermi level it is lowest (0.67) at −1.10 eV.", "The remaining notes are on the crystal's structure and ground state.", "Started from a learned potential's guess instead, DFT relaxes the crystal into another form, with space group Imm2 and 19.26 Å³ per atom, which is 20 meV per atom lower, and which the energy above the hull doesn't count.", "The magnetic order is undecided, since the lowest states are too close to rank with confidence.", "In its magnetic order, a distortion shifts atoms by up to 0.04 Å, which is averaged out in the structure that is given."]}, "run_times": {"this_property": ["Our DFT code, r²SCAN single point with density of states, 2 runs (22 atoms, 11×11×11 k-mesh, 21×21×21 k-mesh for the density of states, spin-polarised): 2.1 to 2.2 h each on 32 vCPUs (Intel Xeon)."]}}